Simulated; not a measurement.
{"formula": "HfZr2P", "space_group": "Cmcm", "property": "Bader charges", "method": {"name": "r²SCAN, with Bader's analysis of the density", "program": "our DFT code", "known_error": "In our tests on over 100 crystals, our DFT code's and VASP's mean charges of an element differed by 0.01 e in the median, and by about 0.3 e at most, in perchlorates, where our DFT code's match a calculation with all the electrons."}, "notes": ["A Bader charge is not an oxidation state: in a salt it's usually smaller, and in an alloy it also counts how the atoms share the space.", "Our own script averages the atoms' charges, and gives any maximum of the density on a bond between two like atoms of a non-metal or metalloid to those atoms.", "Electrons between the atoms, as in an electride, count as an atom's unless the density has a maximum there.", "The values leave out spin–orbit coupling."], "structure": {"cell": {"a": 3.571, "b": 10.411, "c": 8.492}, "sites": [["Hf", "4c", 0, 0.065, 0.25], ["Zr", "8f", 0, 0.3624, 0.0436], ["P", "4c", 0, 0.7677, 0.25]], "relaxed_in": "r²SCAN", "starting_structure": "a calculated one from the Alexandria database"}, "values": {"mean_charges_e": {"Hf": 0.6, "Zr": 0.69, "P": -1.98}, "mean_basin_volumes_Å3": {"Hf": 20.2, "Zr": 18.4, "P": 22.1}}, "ground_state": {"method": "r²SCAN", "program": "our DFT code", "energy_above_hull_meV_per_atom": 46, "magnetic_order": "none"}, "run_times": {"this_property": ["Our DFT code, r²SCAN single point with Bader charges (8 atoms, 576 k-points): 36 s on 4 vCPUs (AMD EPYC)."]}}